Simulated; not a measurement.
{"series": "A molecule parts over two of the surface's atoms (the etchant: HCl; the surface: zinc-blende ZnS(110), with one H₂S for each top Zn, a third of them split into SH and H; the atoms to which its halves are drawn: Zn and SH)", "what_changes": "the proton's relay", "about": "These values are gathered from the members' own records, and the series may have further members that aren't given here. A pair of members is compared in the methods that have both. The methods disagree on it if two put it in opposite orders, each by more than any stated margin, and it's otherwise too close to tell if one is within that margin. Signs are counted likewise. A percentage is null where the mean size is within the margin. Agreement between methods doesn't show that they're right.", "quantities": [{"quantity": "the barrier from the lowest earlier minimum on the surface to the saddle, in eV", "methods_and_checks": ["Plane-wave PAW DFT on slabs in the DFT code, with no zero-point terms. A learned potential proposed the structures, r²SCAN+rVV10 converged them, and any other method is a single point on those. This sort of step hasn't been checked against measurements. Where 17 saddles from the same search were set against experiments, mostly for small molecules on silicon and metals, r²SCAN+rVV10's energy from the gas was off by 0.38 eV on average (70% of their mean size), and too low in 16. RPBE has no dispersion term, so can put a state that dispersion binds, as it does a large adsorbed molecule, far too high. The methods' agreement is therefore also counted without it."], "members": [{"member": "H₂O", "note": "Its own record lists a doubt.", "r²SCAN+rVV10": 0.62, "HSE06-D3(BJ)": 0.66, "rev-vdW-DF2": 0.57, "RPBE": 0.46, "ωB97M-V": 0.5}, {"member": "none", "note": "Its own record lists a doubt.", "r²SCAN+rVV10": 0.43, "HSE06-D3(BJ)": 0.47, "rev-vdW-DF2": 0.41, "RPBE": 0.59, "ωB97M-V": 0.48}], "agreement": {"margin": 0.03, "all methods but RPBE": {"on_each_member's_sign": {"agree": 2, "disagree": 0}, "on_each_pair's_order": {"agree": 0, "disagree": 0, "too_close_to_tell": 1}}, "all methods": {"on_each_member's_sign": {"agree": 2, "disagree": 0}, "on_each_pair's_order": {"agree": 0, "disagree": 1}}, "HSE06-D3(BJ) against r²SCAN+rVV10": {"on_each_member's_sign": {"agree": 2, "disagree": 0}, "on_each_pair's_order": {"agree": 1, "disagree": 0}, "mean_difference": 0.04, "mean_absolute_difference_as_percent_of_the_mean_size": 7.6, "mean_absolute_difference_in_changes_between_members_as_percent_of_their_mean_size": 0.0}, "rev-vdW-DF2 against r²SCAN+rVV10": {"on_each_member's_sign": {"agree": 2, "disagree": 0}, "on_each_pair's_order": {"agree": 1, "disagree": 0}, "mean_difference": -0.035, "mean_absolute_difference_as_percent_of_the_mean_size": 6.7, "mean_absolute_difference_in_changes_between_members_as_percent_of_their_mean_size": 15.8}, "ωB97M-V against r²SCAN+rVV10": {"on_each_member's_sign": {"agree": 2, "disagree": 0}, "on_each_pair's_order": {"agree": 0, "disagree": 0, "too_close_to_tell": 1}, "mean_difference": -0.035, "mean_absolute_difference_as_percent_of_the_mean_size": 16.2, "mean_absolute_difference_in_changes_between_members_as_percent_of_their_mean_size": 89.5}, "RPBE against r²SCAN+rVV10": {"on_each_member's_sign": {"agree": 2, "disagree": 0}, "on_each_pair's_order": {"agree": 0, "disagree": 1}, "mean_difference": 0.0, "mean_absolute_difference_as_percent_of_the_mean_size": 30.5, "mean_absolute_difference_in_changes_between_members_as_percent_of_their_mean_size": 168.4}}}, {"quantity": "the largest rise on the whole way from the reactants to the products, any desorption included, in eV", "methods_and_checks": ["Plane-wave PAW DFT on slabs in the DFT code, with no zero-point terms. A learned potential proposed the structures, r²SCAN+rVV10 converged them, and any other method is a single point on those. This sort of step hasn't been checked against measurements. Where 17 saddles from the same search were set against experiments, mostly for small molecules on silicon and metals, r²SCAN+rVV10's energy from the gas was off by 0.38 eV on average (70% of their mean size), and too low in 16. RPBE has no dispersion term, so can put a state that dispersion binds, as it does a large adsorbed molecule, far too high. The methods' agreement is therefore also counted without it."], "members": [{"member": "H₂O", "note": "Its own record lists a doubt. Once what leaves is taken away, Cl79 moves by 2.8 Å and bonds to Zn50. No path with both motions was calculated, and one may rise higher.", "r²SCAN+rVV10": 0.62, "HSE06-D3(BJ)": 0.66, "rev-vdW-DF2": 0.57, "RPBE": 0.46, "ωB97M-V": 0.5}, {"member": "none", "note": "Its own record lists a doubt. Once what leaves is taken away, Cl79 moves by 2.8 Å and bonds to Zn50. No path with both motions was calculated, and one may rise higher.", "r²SCAN+rVV10": 0.43, "HSE06-D3(BJ)": 0.47, "rev-vdW-DF2": 0.41, "RPBE": 0.59, "ωB97M-V": 0.48}], "agreement": {"margin": 0.03, "all methods but RPBE": {"on_each_member's_sign": {"agree": 2, "disagree": 0}, "on_each_pair's_order": {"agree": 0, "disagree": 0, "too_close_to_tell": 1}}, "all methods": {"on_each_member's_sign": {"agree": 2, "disagree": 0}, "on_each_pair's_order": {"agree": 0, "disagree": 1}}, "HSE06-D3(BJ) against r²SCAN+rVV10": {"on_each_member's_sign": {"agree": 2, "disagree": 0}, "on_each_pair's_order": {"agree": 1, "disagree": 0}, "mean_difference": 0.04, "mean_absolute_difference_as_percent_of_the_mean_size": 7.6, "mean_absolute_difference_in_changes_between_members_as_percent_of_their_mean_size": 0.0}, "rev-vdW-DF2 against r²SCAN+rVV10": {"on_each_member's_sign": {"agree": 2, "disagree": 0}, "on_each_pair's_order": {"agree": 1, "disagree": 0}, "mean_difference": -0.035, "mean_absolute_difference_as_percent_of_the_mean_size": 6.7, "mean_absolute_difference_in_changes_between_members_as_percent_of_their_mean_size": 15.8}, "ωB97M-V against r²SCAN+rVV10": {"on_each_member's_sign": {"agree": 2, "disagree": 0}, "on_each_pair's_order": {"agree": 0, "disagree": 0, "too_close_to_tell": 1}, "mean_difference": -0.035, "mean_absolute_difference_as_percent_of_the_mean_size": 16.2, "mean_absolute_difference_in_changes_between_members_as_percent_of_their_mean_size": 89.5}, "RPBE against r²SCAN+rVV10": {"on_each_member's_sign": {"agree": 2, "disagree": 0}, "on_each_pair's_order": {"agree": 0, "disagree": 1}, "mean_difference": 0.0, "mean_absolute_difference_as_percent_of_the_mean_size": 30.5, "mean_absolute_difference_in_changes_between_members_as_percent_of_their_mean_size": 168.4}}}, {"quantity": "the saddle's energy from the gas, in eV", "methods_and_checks": ["Plane-wave PAW DFT on slabs in the DFT code, with no zero-point terms. A learned potential proposed the structures, r²SCAN+rVV10 converged them, and any other method is a single point on those. This sort of step hasn't been checked against measurements. Where 17 saddles from the same search were set against experiments, mostly for small molecules on silicon and metals, r²SCAN+rVV10's energy from the gas was off by 0.38 eV on average (70% of their mean size), and too low in 16. RPBE has no dispersion term, so can put a state that dispersion binds, as it does a large adsorbed molecule, far too high. The methods' agreement is therefore also counted without it."], "members": [{"member": "H₂O", "note": "Its own record lists a doubt.", "HSE06-D3(BJ)": -0.29, "rev-vdW-DF2": -0.3, "RPBE": 0.33, "ωB97M-V": -0.3}, {"member": "none", "note": "Its own record lists a doubt.", "r²SCAN+rVV10": 0.06, "HSE06-D3(BJ)": 0.1, "rev-vdW-DF2": 0.08, "RPBE": 0.59, "ωB97M-V": 0.14}]}, {"quantity": "the adsorption energy, in eV", "methods_and_checks": ["Plane-wave PAW DFT on slabs in the DFT code, with no zero-point terms. A learned potential proposed the structures, r²SCAN+rVV10 converged them, and any other method is a single point on those. This sort of step hasn't been checked against measurements. Where 17 saddles from the same search were set against experiments, mostly for small molecules on silicon and metals, r²SCAN+rVV10's energy from the gas was off by 0.38 eV on average (70% of their mean size), and too low in 16. RPBE has no dispersion term, so can put a state that dispersion binds, as it does a large adsorbed molecule, far too high. The methods' agreement is therefore also counted without it."], "members": [{"member": "H₂O", "note": "Its own record lists a doubt.", "HSE06-D3(BJ)": -0.72, "rev-vdW-DF2": -0.68, "RPBE": -0.13, "ωB97M-V": -0.66}, {"member": "none", "note": "Its own record lists a doubt.", "rev-vdW-DF2": -0.33, "RPBE": 0.0, "ωB97M-V": -0.34}]}, {"quantity": "the reaction energy, in eV", "methods_and_checks": ["Plane-wave PAW DFT on slabs in the DFT code, with no zero-point terms. A learned potential proposed the structures, r²SCAN+rVV10 converged them, and any other method is a single point on those. This sort of step hasn't been checked against measurements. Where 17 saddles from the same search were set against experiments, mostly for small molecules on silicon and metals, r²SCAN+rVV10's energy from the gas was off by 0.38 eV on average (70% of their mean size), and too low in 16. RPBE has no dispersion term, so can put a state that dispersion binds, as it does a large adsorbed molecule, far too high. The methods' agreement is therefore also counted without it. A relay comes back unchanged, so it can't change this energy. Any differences here only show which forms of the surface and the product each case's search found."], "members": [{"member": "H₂O", "note": "Its own record lists a doubt. It's to the lowest product found. The path's own is -0.38 eV in r²SCAN+rVV10.", "r²SCAN+rVV10": -0.39, "HSE06-D3(BJ)": -0.33, "rev-vdW-DF2": -0.36, "RPBE": -0.45, "ωB97M-V": -0.43}, {"member": "none", "note": "Its own record lists a doubt. It's to the lowest product found. The path's own is -0.40 eV in r²SCAN+rVV10.", "r²SCAN+rVV10": -0.41, "HSE06-D3(BJ)": -0.35, "RPBE": -0.44, "ωB97M-V": -0.45}]}]}